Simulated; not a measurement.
{"formula": "NiP2TeO8", "space_group": "P-1", "property": "infrared spectrum", "method": {"name": "r²SCAN+U (U = 2.4 eV on Ni), from the harmonic vibrations at Γ and the Born charges, with those charges from Berry phases, and with the electronic permittivity in HSE06", "program": "dft", "known_error": "In our tests of r²SCAN on 200 measured infrared and Raman lines of 41 crystals, half of the frequencies were within 1.6% and nine in ten within 7%, soft ones worst, but no intensity was compared with a measurement; none of those tests was on a magnet."}, "notes": ["In our tests HSE06's electronic permittivity was 5% below the measured one in MnO, and 7 to 25% below PBEsol+U's in four oxides.", "By symmetry, the optical modes are 36Ag, seen in Raman spectra alone; and 33Au, seen in infrared spectra alone.", "Only a few kinds of bond are examined in naming a mode's motion, so it may also stretch others.", "The lines are at their harmonic, transverse frequencies. Stability away from Γ wasn't calculated. Intensities are areas, averaged over directions and for a mole of the formula as it's written. A relative one has the largest as 100, and is null where symmetry forbids the line. Only the main shares of the kinetic energy are given.", "The values leave out spin–orbit coupling.", "The remaining notes are on the crystal's structure and ground state.", "In our tests on oxides of divalent Mn or Ni, the gap in r²SCAN with a U was mostly too narrow, by up to 1.8 eV.", "r²SCAN+U can choose the wrong magnetic order, or give one to a crystal that really has none."], "caution": "Some of these results are doubtful; see the notes after them.", "values": {"infrared_active_lines": 33, "strongest_line_cm-1": 1074, "its_intensity_km_per_mol": 1010, "total_intensity_km_per_mol": 9941, "highest_polar_longitudinal_frequency_cm-1": 1275, "lines": [{"frequency_cm-1": 50, "symmetry": "Ag", "relative_intensity": null, "raman_active": true, "kinetic_energy": "Te 47%, O 31%"}, {"frequency_cm-1": 53, "symmetry": "Ag", "relative_intensity": null, "raman_active": true, "kinetic_energy": "Te 42%, O 35%"}, {"frequency_cm-1": 77, "symmetry": "Ag", "relative_intensity": null, "raman_active": true, "kinetic_energy": "O 47%, Ni 23%, P 18%"}, {"frequency_cm-1": 84, "symmetry": "Au", "relative_intensity": 2, "raman_active": false, "kinetic_energy": "O 43%, Te 21%, P 19%"}, {"frequency_cm-1": 98, "symmetry": "Ag", "relative_intensity": null, "raman_active": true, "kinetic_energy": "O 46%, Te 22%, P 18%"}, {"frequency_cm-1": 105, "symmetry": "Ag", "relative_intensity": null, "raman_active": true, "kinetic_energy": "O 61%, Te 25%"}, {"frequency_cm-1": 113, "symmetry": "Au", "relative_intensity": 3, "raman_active": false, "kinetic_energy": "O 47%, Ni 23%, Te 18%"}, {"frequency_cm-1": 125, "symmetry": "Au", "relative_intensity": 5, "raman_active": false, "kinetic_energy": "O 49%, Ni 34%"}, {"frequency_cm-1": 132, "symmetry": "Ag", "relative_intensity": null, "raman_active": true, "kinetic_energy": "O 57%, Ni 27%"}, {"frequency_cm-1": 137, "symmetry": "Ag", "relative_intensity": null, "raman_active": true, "kinetic_energy": "O 45%, Ni 41%"}, {"frequency_cm-1": 146, "symmetry": "Au", "relative_intensity": 3, "raman_active": false, "kinetic_energy": "O 72%"}, {"frequency_cm-1": 153, "symmetry": "Au", "relative_intensity": 2, "raman_active": false, "kinetic_energy": "O 72%"}, {"frequency_cm-1": 155, "symmetry": "Ag", "relative_intensity": null, "raman_active": true, "kinetic_energy": "O 79%"}, {"frequency_cm-1": 161, "symmetry": "Ag", "relative_intensity": null, "raman_active": true, "kinetic_energy": "O 61%, Ni 18%"}, {"frequency_cm-1": 186, "symmetry": "Ag", "relative_intensity": null, "raman_active": true, "kinetic_energy": "O 64%, Ni 20%"}, {"frequency_cm-1": 193, "symmetry": "Au", "relative_intensity": 20, "raman_active": false, "kinetic_energy": "O 67%, Te 23%"}, {"frequency_cm-1": 197, "symmetry": "Ag", "relative_intensity": null, "raman_active": true, "kinetic_energy": "O 55%, Te 31%"}, {"frequency_cm-1": 197, "symmetry": "Au", "relative_intensity": 5, "raman_active": false, "kinetic_energy": "O 79%, Ni 18%", "motion": "turns PO₄ groups"}, {"frequency_cm-1": 212, "symmetry": "Au", "relative_intensity": 14, "raman_active": false, "kinetic_energy": "O 59%, P 16%"}, {"frequency_cm-1": 219, "symmetry": "Ag", "relative_intensity": null, "raman_active": true, "kinetic_energy": "O 66%"}, {"frequency_cm-1": 237, "symmetry": "Au", "relative_intensity": 19, "raman_active": false, "kinetic_energy": "O 61%, Ni 16%"}, {"frequency_cm-1": 238, "symmetry": "Au", "relative_intensity": 13, "raman_active": false, "kinetic_energy": "O 61%, Ni 15%, P 15%"}, {"frequency_cm-1": 246, "symmetry": "Ag", "relative_intensity": null, "raman_active": true, "kinetic_energy": "O 52%, Te 19%, P 16%"}, {"frequency_cm-1": 267, "symmetry": "Au", "relative_intensity": 43, "raman_active": false, "kinetic_energy": "O 52%, Te 36%"}, {"frequency_cm-1": 277, "symmetry": "Ag", "relative_intensity": null, "raman_active": true, "kinetic_energy": "O 67%"}, {"frequency_cm-1": 282, "symmetry": "Au", "relative_intensity": 12, "raman_active": false, "kinetic_energy": "O 62%, Ni 23%"}, {"frequency_cm-1": 293, "symmetry": "Ag", "relative_intensity": null, "raman_active": true, "kinetic_energy": "O 61%, P 16%"}, {"frequency_cm-1": 320, "symmetry": "Ag", "relative_intensity": null, "raman_active": true, "kinetic_energy": "O 73%"}, {"frequency_cm-1": 336, "symmetry": "Au", "relative_intensity": 11, "raman_active": false, "kinetic_energy": "O 76%"}, {"frequency_cm-1": 343, "symmetry": "Ag", "relative_intensity": null, "raman_active": true, "kinetic_energy": "O 89%", "motion": "bends PO₄ groups"}, {"frequency_cm-1": 346, "symmetry": "Au", "relative_intensity": 1, "raman_active": false, "kinetic_energy": "O 87%", "motion": "bends PO₄ groups"}, {"frequency_cm-1": 346, "symmetry": "Ag", "relative_intensity": null, "raman_active": true, "kinetic_energy": "O 84%", "motion": "bends PO₄ groups"}, {"frequency_cm-1": 357, "symmetry": "Au", "relative_intensity": 5, "raman_active": false, "kinetic_energy": "O 80%", "motion": "bends PO₄ groups"}, {"frequency_cm-1": 388, "symmetry": "Au", "relative_intensity": 8, "raman_active": false, "kinetic_energy": "O 79%"}, {"frequency_cm-1": 393, "symmetry": "Ag", "relative_intensity": null, "raman_active": true, "kinetic_energy": "O 73%, Ni 16%"}, {"frequency_cm-1": 400, "symmetry": "Au", "relative_intensity": 26, "raman_active": false, "kinetic_energy": "O 65%, Ni 17%"}, {"frequency_cm-1": 411, "symmetry": "Ag", "relative_intensity": null, "raman_active": true, "kinetic_energy": "O 68%"}, {"frequency_cm-1": 466, "symmetry": "Au", "relative_intensity": 10, "raman_active": false, "kinetic_energy": "O 92%", "motion": "bends PO₄ groups"}, {"frequency_cm-1": 467, "symmetry": "Ag", "relative_intensity": null, "raman_active": true, "kinetic_energy": "O 88%", "motion": "bends PO₄ groups"}, {"frequency_cm-1": 477, "symmetry": "Ag", "relative_intensity": null, "raman_active": true, "kinetic_energy": "O 92%", "motion": "bends PO₄ groups"}, {"frequency_cm-1": 478, "symmetry": "Au", "relative_intensity": 19, "raman_active": false, "kinetic_energy": "O 90%", "motion": "bends PO₄ groups"}, {"frequency_cm-1": 539, "symmetry": "Au", "relative_intensity": 17, "raman_active": false, "kinetic_energy": "O 77%, P 22%", "motion": "bends PO₄ groups"}, {"frequency_cm-1": 547, "symmetry": "Ag", "relative_intensity": null, "raman_active": true, "kinetic_energy": "O 76%, P 23%", "motion": "bends PO₄ groups"}, {"frequency_cm-1": 550, "symmetry": "Au", "relative_intensity": 11, "raman_active": false, "kinetic_energy": "O 66%, P 29%", "motion": "bends PO₄ groups"}, {"frequency_cm-1": 559, "symmetry": "Ag", "relative_intensity": null, "raman_active": true, "kinetic_energy": "O 71%, P 24%", "motion": "bends PO₄ groups"}, {"frequency_cm-1": 572, "symmetry": "Au", "relative_intensity": 10, "raman_active": false, "kinetic_energy": "O 78%, P 17%", "motion": "bends PO₄ groups"}, {"frequency_cm-1": 581, "symmetry": "Ag", "relative_intensity": null, "raman_active": true, "kinetic_energy": "O 76%, P 20%", "motion": "bends PO₄ groups"}, {"frequency_cm-1": 587, "symmetry": "Au", "relative_intensity": 11, "raman_active": false, "kinetic_energy": "O 72%, P 25%", "motion": "bends PO₄ groups"}, {"frequency_cm-1": 589, "symmetry": "Ag", "relative_intensity": null, "raman_active": true, "kinetic_energy": "O 75%, P 22%", "motion": "bends PO₄ groups"}, {"frequency_cm-1": 643, "symmetry": "Au", "relative_intensity": 33, "raman_active": false, "kinetic_energy": "O 67%, P 30%", "motion": "bends PO₄ groups"}, {"frequency_cm-1": 643, "symmetry": "Ag", "relative_intensity": null, "raman_active": true, "kinetic_energy": "O 68%, P 30%", "motion": "bends PO₄ groups"}, {"frequency_cm-1": 667, "symmetry": "Au", "relative_intensity": 39, "raman_active": false, "kinetic_energy": "O 82%", "motion": "bends PO₄ groups"}, {"frequency_cm-1": 685, "symmetry": "Ag", "relative_intensity": null, "raman_active": true, "kinetic_energy": "O 81%", "motion": "bends PO₄ groups"}, {"frequency_cm-1": 852, "symmetry": "Au", "relative_intensity": 90, "raman_active": false, "kinetic_energy": "O 68%, P 32%", "motion": "stretches P–O antisymmetrically"}, {"frequency_cm-1": 862, "symmetry": "Ag", "relative_intensity": null, "raman_active": true, "kinetic_energy": "O 65%, P 34%", "motion": "stretches P–O antisymmetrically"}, {"frequency_cm-1": 884, "symmetry": "Ag", "relative_intensity": null, "raman_active": true, "kinetic_energy": "O 68%, P 32%", "motion": "stretches P–O antisymmetrically"}, {"frequency_cm-1": 909, "symmetry": "Au", "relative_intensity": 83, "raman_active": false, "kinetic_energy": "O 79%, P 21%", "motion": "stretches P–O"}, {"frequency_cm-1": 946, "symmetry": "Ag", "relative_intensity": null, "raman_active": true, "kinetic_energy": "O 82%, P 17%", "motion": "stretches P–O"}, {"frequency_cm-1": 956, "symmetry": "Au", "relative_intensity": 93, "raman_active": false, "kinetic_energy": "O 79%, P 21%", "motion": "stretches P–O"}, {"frequency_cm-1": 972, "symmetry": "Ag", "relative_intensity": null, "raman_active": true, "kinetic_energy": "O 88%", "motion": "stretches P–O"}, {"frequency_cm-1": 972, "symmetry": "Au", "relative_intensity": 53, "raman_active": false, "kinetic_energy": "O 82%, P 17%", "motion": "stretches P–O"}, {"frequency_cm-1": 1008, "symmetry": "Ag", "relative_intensity": null, "raman_active": true, "kinetic_energy": "O 67%, P 33%", "motion": "stretches P–O antisymmetrically"}, {"frequency_cm-1": 1017, "symmetry": "Au", "relative_intensity": 88, "raman_active": false, "kinetic_energy": "O 65%, P 35%", "motion": "stretches P–O antisymmetrically"}, {"frequency_cm-1": 1074, "symmetry": "Au", "relative_intensity": 100, "raman_active": false, "kinetic_energy": "O 70%, P 29%", "motion": "stretches P–O antisymmetrically"}, {"frequency_cm-1": 1076, "symmetry": "Ag", "relative_intensity": null, "raman_active": true, "kinetic_energy": "O 70%, P 29%", "motion": "stretches P–O antisymmetrically"}, {"frequency_cm-1": 1136, "symmetry": "Ag", "relative_intensity": null, "raman_active": true, "kinetic_energy": "O 57%, P 43%", "motion": "stretches P–O antisymmetrically"}, {"frequency_cm-1": 1137, "symmetry": "Au", "relative_intensity": 77, "raman_active": false, "kinetic_energy": "O 58%, P 42%", "motion": "stretches P–O antisymmetrically"}, {"frequency_cm-1": 1184, "symmetry": "Ag", "relative_intensity": null, "raman_active": true, "kinetic_energy": "O 63%, P 37%", "motion": "stretches P–O antisymmetrically"}, {"frequency_cm-1": 1234, "symmetry": "Au", "relative_intensity": 58, "raman_active": false, "kinetic_energy": "O 61%, P 39%", "motion": "stretches P–O antisymmetrically"}]}, "structure": {"cell": {"a": 4.858, "b": 6.917, "c": 9.611, "alpha": 88.35, "beta": 84.17, "gamma": 87.68}, "sites": [["Ni", "2i", 0.0946, 0.1939, 0.2727], ["P", "2i", 0.1275, 0.7611, 0.4025], ["P", "2i", 0.3448, 0.7249, 0.9099], ["Te", "2i", 0.4042, 0.2753, 0.8026], ["O", "2i", 0.1424, 0.7652, 0.5568], ["O", "2i", 0.1681, 0.2753, 0.6305], ["O", "2i", 0.185, 0.8903, 0.8454], ["O", "2i", 0.2611, 0.9359, 0.3193], ["O", "2i", 0.2461, 0.5386, 0.8391], ["O", "2i", 0.2685, 0.6992, 0.0704], ["O", "2i", 0.333, 0.5948, 0.3347], ["O", "2i", 0.3436, 0.2595, 0.1106]], "relaxed_in": "r²SCAN+U (U = 2.4 eV on Ni)", "starting_structure": "a calculated one from the Alexandria database"}, "ground_state": {"method": "r²SCAN+U", "program": "dft", "energy_above_hull_meV_per_atom": 57, "magnetic_order": "antiferromagnetic", "kind_of_order_is_decided_in_this_method": false}, "notes_on_the_results": {"notes": ["The second strongest line, at 956 cm⁻¹, is 93% as strong as the strongest, so a small error could make them change places.", "The Born charges, as means over directions and each element's atoms, are 2.28 for Ni, 3.71 for P, 4.77 for Te and −1.81 for O. A line's dipole needn't follow from the mean Born charges, since their principal values run from 1.83 to 2.68 for Ni, from 2.28 to 4.59 for P, from 3.42 to 5.77 for Te and from −4.21 to −0.68 for O.", "The remaining notes are on the crystal's structure and ground state.", "The magnetic order is undecided, since the lowest states are too close to rank with confidence."]}, "run_times": {"this_property": ["r²SCAN+U finite-difference Γ-point phonons with their ground state (24 atoms, 30 k-points, spin-polarised): 41 min on 16 vCPUs (Intel Xeon).", "r²SCAN+U single point with Berry-phase polarisation, 73 runs (24 atoms, 60 k-points, spin-polarised): 21 to 63 s each on 16 vCPUs, summing to 49 min.", "HSE06 single point (24 atoms, 12 k-points, spin-polarised): 4.9 min on 16 vCPUs (Intel Xeon).", "HSE06 DFPT permittivity and Born charges with their ground state (24 atoms, 12 k-points, further k-points of its own for the field's response, spin-polarised): 16 min on 32 vCPUs (Intel Xeon).", "Together these used 34 vCPU-hours."]}}